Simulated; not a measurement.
{"formula": "BaCO3", "space_group": "Pmmn", "property": "point defect", "of": {"defect": "Ba vacancy"}, "method": {"name": "r²SCAN supercell at one k-point, searched from several starting structures in PBEsol, corrected for its size, and set against HSE06's band edges", "program": "VASP 6.6.1, with our DFT code for the band edges and the permittivity, and pydefect 0.10.1 for the correction", "known_error": "This sort of defect wasn't checked systematically, but donors' levels deeper than 0.1 eV were 0.4 eV from measured ones on average, and anion vacancies' 0.6 eV, and localised holes were up to 0.8 eV too deep; formation energies were 0.5 eV off for Schottky and Frenkel pairs, nearly all in halides, and a like calculation of neutral oxygen vacancies was 0.8 eV off."}, "notes": ["Charges from +2 to −2 were calculated, in a supercell of 80 atoms whose images lie 10.8 Å apart. There, at one mean-value k-point, away from Γ, VASP relaxed 35 defect structures with PBEsol, and then, with r²SCAN, the best at each charge that the defect held. A relaxation stops, often at its first step in the second functional, once it is predicted to gain under 4 meV more in the first or 8 meV in the second, and that gain is counted. One that runs out of steps may have up to 50 meV left. The size correction (after Kumagai and Oba) uses a static permittivity of 10.7 to 15.8 by axis.", "The remaining notes are on the crystal's structure and ground state.", "The gap in r²SCAN is typically 20 to 30% too narrow, by our tests."], "caution": "Some of these results are doubtful; see the notes after them.", "structure": {"origin_choice": 2, "cell": {"a": 5.188, "b": 5.539, "c": 4.627}, "sites": [["Ba", "2a", 0.25, 0.25, 0.1226], ["C", "2b", 0.25, 0.75, 0.4952], ["O", "2b", 0.25, 0.75, 0.216], ["O", "4e", 0.25, 0.5486, 0.6342]], "relaxed_in": "r²SCAN", "starting_structure": "a calculated one from the Materials Cloud three-dimensional crystals database, as copied in the data set Massive Atomic Diversity"}, "values": {"host_band_gap_eV": 6.47, "stable_charges": [0, -1, -2], "transition_levels": [{"charges": "0/-1", "above_valence_band_eV": null, "below_conduction_band_eV": null}, {"charges": "-1/-2", "above_valence_band_eV": 1.7, "below_conduction_band_eV": 4.77, "kind": "hole localised at the defect"}], "formation_energy_with_fermi_level_at_valence_band_top_eV": {"0": 3.0, "-1": 3.21, "-2": 4.91}, "formation_energy_with_fermi_level_in_mid_gap_eV": -1.56, "growth_for_these_energies": {"favours_the_defect": "most", "chemical_potentials_from_elements_at_0_K_eV": {"Ba": -6.82}, "in_equilibrium_with": ["O₂ gas at 1000 K and 1 bar", "solid CO₂ from the Materials Project"]}, "opposite_growth": {"chemical_potentials_from_elements_at_0_K_eV": {"Ba": -2.27}, "in_equilibrium_with": ["elemental C", "solid BaO from the Materials Project"], "adds_to_formation_energy_eV": 4.55}, "unpaired_electrons": {"0": 0, "-1": 1, "-2": 0}, "capture_of_a_carrier": {"charge_before": -1, "captures": "electron", "zero_phonon_line_eV": 4.77, "relaxation_energy_eV": 1.3, "mean_phonon_energy_meV": 85, "huang_rhys_factor": null, "classical_barrier_to_nonradiative_capture_eV": 2.33, "emission_peak_if_radiative_eV": 3.48, "emission_width_at_300_K_eV": 0.81}}, "ground_state": {"method": "r²SCAN", "program": "our DFT code", "energy_above_hull_meV_per_atom": 47, "magnetic_order": "none"}, "notes_on_the_results": {"notes": ["Aligned by the mean electrostatic potential, HSE06's valence-band top lies 0.89 eV below r²SCAN's, and its conduction-band bottom 0.40 eV above r²SCAN's, whose gap is 5.19 eV with the supercell's settings. Unless it is said below, a deep level stays put while those edges move, so its depth changes by that edge's shift.", "The level (0/−1) isn't settled, since if the localised hole comes out too deep, it comes out too near the valence band. The crossing (0/−2) doesn't depend on that, and lies 0.96 eV above the valence-band top. At the level (−1/−2) the hole is localised on and around one O (one with 3 Ba and 1 C neighbours). Its energy is taken from the orbital that it empties, in the distorted cell with that orbital filled, since r²SCAN would spread it out, and moves with the valence-band top from r²SCAN to HSE06.", "At a charge of −2, its 12 nearest O (at first 2.80 to 3.04 Å away) move about 0.1 Å outwards, and its 4 nearest C (at first 3.14 to 3.26 Å away) move about 0.05 Å outwards. At a charge of 0, one O atom nearby moves 1.3 Å towards the site, and then has 1 C at 1.40 Å and 1 O at 1.49 Å, while one other O atom moves 0.7 Å. At a charge of −1 the defect has the localised hole. 53% of its orbital is on one O, with 43% in all on two more O nearby. The first O's bond to C, of 1.28 Å, hardly changes, and its 3 bonds to Ba, of 2.73 to 2.99 Å, lengthen by between 0.12 and 0.18 Å.", "At a charge of −1 the defect can capture an electron from the conduction-band bottom, which frees 4.77 eV. The atoms then move, by 4.1 amu^½ Å in mass-weighted distance, and give 1.30 eV to phonons, so the emission peaks at 3.48 eV. Of that relaxation, 0.51 eV is the correction for the cell's size, mostly for the ions' polarisation beyond it. The motion and its forces are only those within the cell. By the forces that set off that motion, the phonons' mean energy is 85 meV, and so the Huang–Rhys factor is 15. That makes the band 0.78 eV wide at half its height in the cold, and 0.81 eV at 300 K. The two states' parabolas cross 2.3 eV up, which is the classical barrier to capture without light. Any error in HSE06's gap passes into these energies. Stiff modes rule the phonons' mean energy, and far softer ones the atoms' motion, so that Huang–Rhys factor can't be trusted. The electron is taken from its band's edge, though by this method it first traps itself in this crystal, by 1.50 eV, which would lower the zero-phonon line by as much. In our tests in GaN, this method's emission peaks were 0.15 to 0.9 eV too low.", "At a charge of +2 and 0 at least one starting structure didn't settle, or rearranged the whole cell, and is left out. At a charge of 0 or above, the vacancy's holes can bond the anions around it in many ways. So further starting structures brought those anions together, or moved one towards the empty site. The most promising new structures, if any, were also relaxed in r²SCAN, and count where it finds them clearly lower. A still lower one isn't ruled out.", "By this method a hole also traps itself in the perfect crystal, by 0.76 eV, so no more than the rest of its depth binds it to the defect.", "These numbers aren't settled, and are only for information. Counted from the valence-band top, the runs put the level (0/−1) at 0.21 eV.", "O₂ is taken as no richer than at 1000 K and 1 bar, and all else is at 0 K. With the Fermi level less than 4.02 eV below the conduction-band bottom its energy is below zero, so it would form until it had pushed the Fermi level back.", "The charge −1 may not be stable, since its hole moves with a band edge that may lie far beyond HSE06's. Only the nearest neighbours are listed, so longer bonds may be left out. HSE06 often makes so wide a gap too narrow, by a few tenths of an eV or, in the widest, by over 2 eV, so levels may lie further from one edge or both than is given, and one just inside the true gap may be missed. The edges' error also passes into the formation energies of charged states, and of those with a shallow or localised carrier.", "The remaining notes are on the crystal's structure and ground state.", "The crystal lies 47 meV per atom above another structure of this formula, a measured one (COD 9013804) in space group Pnma."]}, "run_times": {"this_property": ["Our DFT code, r²SCAN single point (10 atoms, 72 k-points): 6 s on 4 vCPUs (AMD EPYC).", "Our DFT code, HSE06 single point with band energies (10 atoms, 36 k-points, bands at 4 k-points): 25 s on 16 vCPUs (AMD EPYC).", "Our DFT code, r²SCAN single point with band energies (10 atoms, 192 k-points, bands at 4 k-points): 10 s on 4 vCPUs (AMD EPYC).", "Our DFT code, r²SCAN DFPT Γ-point phonons, permittivity and Born charges with their ground state (10 atoms, 72 k-points, further k-points of its own for the field's response): 20 s on 16 vCPUs (AMD EPYC).", "pydefect, finite-size charge corrections, 22 runs: 2 to 7 s each on 4 vCPUs, summing to 64 s.", "Its runs, timed or not, include those on the perfect crystal, and any on an element, but not those behind its hull of competing phases."]}}